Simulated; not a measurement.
{"formula": "Rb3Y2UTe6", "space_group": "C2/m", "property": "band gap", "method": {"name": "HSE06, without phonons or spin–orbit coupling", "program": "dft", "known_error": "We have no test on such magnets, and in our tests on four magnetic dioxides of actinides HSE06 missed the measured gap by 0.3 eV on average."}, "notes": ["The least direct gap is taken within one spin.", "Spin–orbit coupling, which is left out, splits the 5f bands of uranium, and may change this gap markedly.", "HSE06's band edges were sought on its k-mesh, at points where the ground state's bands lie at or near their edges, and where its own levels pointed to a narrower gap. So a place that symmetry doesn't fix is usually taken from those bands, and is only rough.", "HSE06 with spin–orbit coupling isn't set up here for magnets.", "Coordinates of k are in the reciprocal axes of the conventional cell.", "The remaining notes are on the crystal's structure and ground state.", "A partly filled 5f shell has several states in r²SCAN, and a calculation can end in one that is up to 0.1 eV per atom above the lowest, with another gap and another ranking of the magnetic orders.", "The ground state's moments on uranium are the spins alone, without the orbital moments that spin–orbit coupling brings. The real moments on uranium, and their order, may be quite different, or they may vanish.", "The ground state's two gaps alone don't show whether spin–orbit coupling has inverted the bands.", "r²SCAN+rVV10 can choose the wrong magnetic order, or give one to a crystal that really has none."], "caution": "The crystal's structure or ground state is in some doubt; see the notes after the results.", "values": {"band_gap_eV": 1.38, "gap_type": "indirect", "valence_top_at": "near k = (0.65, 0, −0.55)", "conduction_bottom_at": "zone-boundary point k = (0, 1, 0)", "least_direct_gap_eV": 1.44, "least_direct_gap_at": "zone-boundary point k = (0, 1, 0)", "band_gap_with_spin_orbit_eV": null}, "structure": {"cell": {"a": 7.857, "b": 13.607, "c": 8.835, "beta": 107.25}, "sites": [["Rb", "2a", 0, 0, 0], ["Rb", "4g", 0, 0.3355, 0], ["Y", "4h", 0, 0.1669, 0.5], ["U", "2d", 0, 0.5, 0.5], ["Te", "4i", 0.2272, 0, 0.7033], ["Te", "8j", 0.2384, 0.3298, 0.7042]], "relaxed_in": "r²SCAN+rVV10", "starting_structure": "a calculated one from the Alexandria database"}, "ground_state": {"method": "r²SCAN+rVV10", "program": "dft", "energy_above_hull_meV_per_atom": 2, "band_gap_eV": 0.42, "band_gap_with_spin_orbit_eV": 0.25, "magnetic_order": "ferromagnetic", "kind_of_order_is_decided_in_this_method": false}, "notes_on_the_results": {"notes": ["Both edges belong to the majority spin.", "The remaining notes are on the crystal's structure and ground state.", "The magnetic order is undecided, since the lowest states are too close to rank with confidence. The spins lie 7.9 Å or more apart and hardly couple, so they would be paramagnetic at all but the lowest temperatures.", "The gap depends on the order: in r²SCAN+rVV10 and on the same k-points, another state, with opposed spins and no net moment, has a gap that is 0.09 eV wider."]}, "run_times": {"this_property": ["HSE06 single point with band energies (12 atoms, 3×3×3 k-mesh, bands at 7 k-points, spin-polarised): 20 min on 16 vCPUs (Intel Xeon).", "HSE06 single point with band energies (12 atoms, 3×3×3 k-mesh, bands at 7 k-points, spin-polarised): 7.6 min on 32 vCPUs (Intel Xeon).", "PBEsol+U single point, 2 runs (12 atoms, 8 k-points, spin-polarised): 38 to 89 s each on 4 vCPUs (Intel Xeon).", "PBEsol+U search for the lowest filling of the orbitals (12 atoms, 8 k-points, spin-polarised, light settings): 8.2 min on 4 vCPUs (Intel Xeon).", "Together these used 10 vCPU-hours."]}}